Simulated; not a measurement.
{"formula": "CsMnHP3O10", "space_group": "C2", "property": "altermagnetism and spin splitting", "method": {"name": "r²SCAN+U (U = 1.7 eV on Mn)", "program": "dft", "known_error": "Its classing of a given order agreed with a second analysis for all 137 antiferromagnets in our tests, so it is as sure as the calculated order and structure."}, "notes": ["The remaining notes are on the crystal's structure and ground state.", "In our tests on oxides, the gap in r²SCAN with a U missed measured ones by 0.5 eV on average, and was about as often too wide as too narrow.", "r²SCAN+U can choose the wrong magnetic order, or give one to a crystal that really has none."], "structure": {"cell": {"a": 8.998, "b": 8.678, "c": 6.55, "beta": 113.43}, "sites": [["Cs", "2a", 0, 0, 0], ["Mn", "2b", 0, 0.6671, 0.5], ["H", "2b", 0, 0.2516, 0.5], ["P", "2a", 0, 0.5675, 0], ["P", "4c", 0.177, 0.3836, 0.3931], ["O", "4c", 0.0532, 0.2563, 0.359], ["O", "4c", 0.0653, 0.6553, 0.8584], ["O", "4c", 0.1414, 0.4526, 0.1493], ["O", "4c", 0.1492, 0.8314, 0.5204], ["O", "4c", 0.1634, 0.5139, 0.5408]], "relaxed_in": "r²SCAN+U (U = 1.7 eV on Mn)", "starting_structure": "a measured one from the Crystallography Open Database"}, "values": {"is_altermagnet": false, "largest_spin_moment_within_a_sphere_μB": 3.36}, "ground_state": {"method": "r²SCAN+U", "program": "dft", "energy_above_hull_meV_per_atom": 0, "magnetic_order": "antiferromagnetic"}, "notes_on_the_results": {"notes": ["In the calculated order, spins are parallel out to 6.25 Å, and opposed in all of the Mn–Mn pairs at 6.55 Å and in all at 7.65 Å. The real crystal's pattern can be another.", "It isn't an altermagnet, since a translation takes one spin's atoms to the other's, which makes the two spins' bands the same at every k-point. None of the orders that were searched is one."]}}